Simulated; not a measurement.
{"series": "A radical breaks one of a surface atom's bonds (the etchant: Cl; the atom's end groups: F₃; the atom's bonds to the solid: 1; the atom that the radical attacks: the reacting one; the earlier steps: 2 × HF; the kind of bond: one to the solid)", "what_changes": "the surface and its site", "about": "These values are gathered from the members' own records, and the series may have further members that aren't given here. A pair of members is compared in the methods that have both. The methods disagree on it if two put it in opposite orders, each by more than any stated margin, and it's otherwise too close to tell if one is within that margin. Signs are counted likewise. A percentage is null where the mean size is within the margin. Agreement between methods doesn't show that they're right.", "quantities": [{"quantity": "the barrier from the lowest earlier minimum on the surface to the saddle, in eV", "methods_and_checks": [{"for": ["amorphous SiO₂ with 4.1 F per nm²; site 1; (*O)SiF₃; bond to *O (a back bond)", "α-cristobalite SiO₂(101) with 4.9 F per nm²; site 1; (*O)SiF₃; bond to *O (a back bond)", "β-Si₃N₄(0001) with 6.0 F and 6.0 NH per nm²; site 1; (*N)SiF₃; bond to *N (a back bond)"], "about": "Plane-wave PAW DFT on slabs in the DFT code, with no zero-point terms. A learned potential proposed the structures, r²SCAN+rVV10 converged them, and any other method is a single point on those. For five abstractions of H from silanes and germane by H or Br atoms in the gas, whose measured activation energies are 0.03 to 0.22 eV, r²SCAN+rVV10 and HSE06-D3(BJ) gave no barrier, and CCSD(T) on r²SCAN+rVV10's paths was 67% too low, so all missed our mark. The highest step of one atom's removal didn't predict the measured activation energies of eight whole etches of Si and SiO₂, and missed our mark. Three of those, all by halogens or their atoms, had a stage for which no path to a stable product was found, and the other five were off by 0.8 eV on average (about 80%). RPBE has no dispersion term, so can put a state that dispersion binds, as it does a large adsorbed molecule, far too high. The methods' agreement is therefore also counted without it. A value “on a cluster” is a hybrid's on the slab, corrected to the named method on a cluster that is cut from it, and so isn't independent of that hybrid's."}, {"for": ["amorphous Si₃N₄ with 4.3 F and 4.3 NH per nm²; site 1; (*N)SiF₃; bond to *N (a back bond)"], "about": "Plane-wave PAW DFT on slabs in the DFT code, with no zero-point terms. A learned potential proposed the structures, r²SCAN+rVV10 converged them, and any other method is a single point on those. For five abstractions of H from silanes and germane by H or Br atoms in the gas, whose measured activation energies are 0.03 to 0.22 eV, r²SCAN+rVV10 and HSE06-D3(BJ) gave no barrier, and CCSD(T) on r²SCAN+rVV10's paths was 67% too low, so all missed our mark. The highest step of one atom's removal didn't predict the measured activation energies of eight whole etches of Si and SiO₂, and missed our mark. Three of those, all by halogens or their atoms, had a stage for which no path to a stable product was found, and the other five were off by 0.8 eV on average (about 80%). RPBE has no dispersion term, so can put a state that dispersion binds, as it does a large adsorbed molecule, far too high. The methods' agreement is therefore also counted without it."}], "members": [{"member": "amorphous SiO₂ with 4.1 F per nm²; site 1; (*O)SiF₃; bond to *O (a back bond)", "note": "Its own record lists a doubt.", "r²SCAN+rVV10": 1.4, "CCSD(T) on a cluster": 1.93, "HSE06-D3(BJ)": 1.54, "rev-vdW-DF2": 1.32, "RPBE": 1.21, "ωB97M-V on a cluster": 1.64}, {"member": "amorphous Si₃N₄ with 4.3 F and 4.3 NH per nm²; site 1; (*N)SiF₃; bond to *N (a back bond)", "note": "Its own record lists a doubt.", "r²SCAN+rVV10": 1.11, "HSE06-D3(BJ)": 1.21, "rev-vdW-DF2": 1.11, "RPBE": 0.7}, {"member": "α-cristobalite SiO₂(101) with 4.9 F per nm²; site 1; (*O)SiF₃; bond to *O (a back bond)", "note": "Its own record lists a doubt.", "r²SCAN+rVV10": 1.47, "CCSD(T) on a cluster": 2.05, "HSE06-D3(BJ)": 1.66, "rev-vdW-DF2": 1.25, "RPBE": 0.87, "ωB97M-V on a cluster": 1.77}, {"member": "β-Si₃N₄(0001) with 6.0 F and 6.0 NH per nm²; site 1; (*N)SiF₃; bond to *N (a back bond)", "note": "Its own record lists a doubt. Its path was found by leading the etchant in along one line, and a free one may react elsewhere first.", "r²SCAN+rVV10": 0.62, "HSE06-D3(BJ)": 0.74, "rev-vdW-DF2": 0.57, "RPBE": 0.35}], "agreement": {"margin": 0.03, "all methods but CCSD(T) on a cluster and RPBE and ωB97M-V on a cluster": {"on_each_member's_sign": {"agree": 4, "disagree": 0}, "on_each_pair's_order": {"agree": 5, "disagree": 1}}, "all methods": {"on_each_member's_sign": {"agree": 4, "disagree": 0}, "on_each_pair's_order": {"agree": 5, "disagree": 1}}, "HSE06-D3(BJ) against r²SCAN+rVV10": {"on_each_member's_sign": {"agree": 4, "disagree": 0}, "on_each_pair's_order": {"agree": 6, "disagree": 0}, "mean_difference": 0.137, "mean_absolute_difference_as_percent_of_the_mean_size": 12.0, "mean_absolute_difference_in_changes_between_members_as_percent_of_their_mean_size": 10.2}, "rev-vdW-DF2 against r²SCAN+rVV10": {"on_each_member's_sign": {"agree": 4, "disagree": 0}, "on_each_pair's_order": {"agree": 5, "disagree": 1}, "mean_difference": -0.0875, "mean_absolute_difference_as_percent_of_the_mean_size": 7.6, "mean_absolute_difference_in_changes_between_members_as_percent_of_their_mean_size": 24.3}, "RPBE against r²SCAN+rVV10": {"on_each_member's_sign": {"agree": 4, "disagree": 0}, "on_each_pair's_order": {"agree": 5, "disagree": 1}, "mean_difference": -0.368, "mean_absolute_difference_as_percent_of_the_mean_size": 32.0, "mean_absolute_difference_in_changes_between_members_as_percent_of_their_mean_size": 48.2}, "CCSD(T) on a cluster against r²SCAN+rVV10": {"on_each_member's_sign": {"agree": 2, "disagree": 0}, "on_each_pair's_order": {"agree": 1, "disagree": 0}, "mean_difference": 0.555, "mean_absolute_difference_as_percent_of_the_mean_size": 38.7, "mean_absolute_difference_in_changes_between_members_as_percent_of_their_mean_size": 71.4}, "ωB97M-V on a cluster against r²SCAN+rVV10": {"on_each_member's_sign": {"agree": 2, "disagree": 0}, "on_each_pair's_order": {"agree": 1, "disagree": 0}, "mean_difference": 0.27, "mean_absolute_difference_as_percent_of_the_mean_size": 18.8, "mean_absolute_difference_in_changes_between_members_as_percent_of_their_mean_size": 85.7}}}, {"quantity": "the largest rise on the whole way from the reactants to the products, any desorption included, in eV", "methods_and_checks": [{"for": ["amorphous SiO₂ with 4.1 F per nm²; site 1; (*O)SiF₃; bond to *O (a back bond)", "α-cristobalite SiO₂(101) with 4.9 F per nm²; site 1; (*O)SiF₃; bond to *O (a back bond)", "β-Si₃N₄(0001) with 6.0 F and 6.0 NH per nm²; site 1; (*N)SiF₃; bond to *N (a back bond)"], "about": "Plane-wave PAW DFT on slabs in the DFT code, with no zero-point terms. A learned potential proposed the structures, r²SCAN+rVV10 converged them, and any other method is a single point on those. For five abstractions of H from silanes and germane by H or Br atoms in the gas, whose measured activation energies are 0.03 to 0.22 eV, r²SCAN+rVV10 and HSE06-D3(BJ) gave no barrier, and CCSD(T) on r²SCAN+rVV10's paths was 67% too low, so all missed our mark. The highest step of one atom's removal didn't predict the measured activation energies of eight whole etches of Si and SiO₂, and missed our mark. Three of those, all by halogens or their atoms, had a stage for which no path to a stable product was found, and the other five were off by 0.8 eV on average (about 80%). RPBE has no dispersion term, so can put a state that dispersion binds, as it does a large adsorbed molecule, far too high. The methods' agreement is therefore also counted without it. A value “on a cluster” is a hybrid's on the slab, corrected to the named method on a cluster that is cut from it, and so isn't independent of that hybrid's."}, {"for": ["amorphous Si₃N₄ with 4.3 F and 4.3 NH per nm²; site 1; (*N)SiF₃; bond to *N (a back bond)"], "about": "Plane-wave PAW DFT on slabs in the DFT code, with no zero-point terms. A learned potential proposed the structures, r²SCAN+rVV10 converged them, and any other method is a single point on those. For five abstractions of H from silanes and germane by H or Br atoms in the gas, whose measured activation energies are 0.03 to 0.22 eV, r²SCAN+rVV10 and HSE06-D3(BJ) gave no barrier, and CCSD(T) on r²SCAN+rVV10's paths was 67% too low, so all missed our mark. The highest step of one atom's removal didn't predict the measured activation energies of eight whole etches of Si and SiO₂, and missed our mark. Three of those, all by halogens or their atoms, had a stage for which no path to a stable product was found, and the other five were off by 0.8 eV on average (about 80%). RPBE has no dispersion term, so can put a state that dispersion binds, as it does a large adsorbed molecule, far too high. The methods' agreement is therefore also counted without it."}], "members": [{"member": "amorphous SiO₂ with 4.1 F per nm²; site 1; (*O)SiF₃; bond to *O (a back bond)", "note": "Its own record lists a doubt.", "r²SCAN+rVV10": 1.75, "CCSD(T) on a cluster": 2.0, "HSE06-D3(BJ)": 1.72, "rev-vdW-DF2": 1.64, "RPBE": 1.39, "ωB97M-V on a cluster": 1.82}, {"member": "amorphous Si₃N₄ with 4.3 F and 4.3 NH per nm²; site 1; (*N)SiF₃; bond to *N (a back bond)", "note": "Its own record lists a doubt.", "r²SCAN+rVV10": 1.56, "HSE06-D3(BJ)": 1.67, "rev-vdW-DF2": 1.49, "RPBE": 0.7}, {"member": "α-cristobalite SiO₂(101) with 4.9 F per nm²; site 1; (*O)SiF₃; bond to *O (a back bond)", "note": "Its own record lists a doubt.", "r²SCAN+rVV10": 1.6, "CCSD(T) on a cluster": 2.05, "HSE06-D3(BJ)": 1.66, "rev-vdW-DF2": 1.41, "RPBE": 1.13, "ωB97M-V on a cluster": 1.77}, {"member": "β-Si₃N₄(0001) with 6.0 F and 6.0 NH per nm²; site 1; (*N)SiF₃; bond to *N (a back bond)", "note": "Its own record lists a doubt. Its path was found by leading the etchant in along one line, and a free one may react elsewhere first.", "r²SCAN+rVV10": 0.62, "HSE06-D3(BJ)": 0.74, "rev-vdW-DF2": 0.57, "RPBE": 0.35}], "agreement": {"margin": 0.03, "all methods but CCSD(T) on a cluster and RPBE and ωB97M-V on a cluster": {"on_each_member's_sign": {"agree": 4, "disagree": 0}, "on_each_pair's_order": {"agree": 5, "disagree": 1}}, "all methods": {"on_each_member's_sign": {"agree": 4, "disagree": 0}, "on_each_pair's_order": {"agree": 4, "disagree": 2}}, "HSE06-D3(BJ) against r²SCAN+rVV10": {"on_each_member's_sign": {"agree": 4, "disagree": 0}, "on_each_pair's_order": {"agree": 5, "disagree": 0, "too_close_to_tell": 1}, "mean_difference": 0.065, "mean_absolute_difference_as_percent_of_the_mean_size": 5.8, "mean_absolute_difference_in_changes_between_members_as_percent_of_their_mean_size": 14.6}, "rev-vdW-DF2 against r²SCAN+rVV10": {"on_each_member's_sign": {"agree": 4, "disagree": 0}, "on_each_pair's_order": {"agree": 5, "disagree": 1}, "mean_difference": -0.105, "mean_absolute_difference_as_percent_of_the_mean_size": 7.6, "mean_absolute_difference_in_changes_between_members_as_percent_of_their_mean_size": 13.4}, "RPBE against r²SCAN+rVV10": {"on_each_member's_sign": {"agree": 4, "disagree": 0}, "on_each_pair's_order": {"agree": 6, "disagree": 0}, "mean_difference": -0.49, "mean_absolute_difference_as_percent_of_the_mean_size": 35.4, "mean_absolute_difference_in_changes_between_members_as_percent_of_their_mean_size": 54.8}, "CCSD(T) on a cluster against r²SCAN+rVV10": {"on_each_member's_sign": {"agree": 2, "disagree": 0}, "on_each_pair's_order": {"agree": 0, "disagree": 1}, "mean_difference": 0.35, "mean_absolute_difference_as_percent_of_the_mean_size": 20.9, "mean_absolute_difference_in_changes_between_members_as_percent_of_their_mean_size": 133.3}, "ωB97M-V on a cluster against r²SCAN+rVV10": {"on_each_member's_sign": {"agree": 2, "disagree": 0}, "on_each_pair's_order": {"agree": 1, "disagree": 0}, "mean_difference": 0.12, "mean_absolute_difference_as_percent_of_the_mean_size": 7.2, "mean_absolute_difference_in_changes_between_members_as_percent_of_their_mean_size": 66.7}}}, {"quantity": "the saddle's energy from the gas, in eV", "methods_and_checks": [{"for": ["amorphous SiO₂ with 4.1 F per nm²; site 1; (*O)SiF₃; bond to *O (a back bond)", "α-cristobalite SiO₂(101) with 4.9 F per nm²; site 1; (*O)SiF₃; bond to *O (a back bond)", "β-Si₃N₄(0001) with 6.0 F and 6.0 NH per nm²; site 1; (*N)SiF₃; bond to *N (a back bond)"], "about": "Plane-wave PAW DFT on slabs in the DFT code, with no zero-point terms. A learned potential proposed the structures, r²SCAN+rVV10 converged them, and any other method is a single point on those. For five abstractions of H from silanes and germane by H or Br atoms in the gas, whose measured activation energies are 0.03 to 0.22 eV, r²SCAN+rVV10 and HSE06-D3(BJ) gave no barrier, and CCSD(T) on r²SCAN+rVV10's paths was 67% too low, so all missed our mark. The highest step of one atom's removal didn't predict the measured activation energies of eight whole etches of Si and SiO₂, and missed our mark. Three of those, all by halogens or their atoms, had a stage for which no path to a stable product was found, and the other five were off by 0.8 eV on average (about 80%). RPBE has no dispersion term, so can put a state that dispersion binds, as it does a large adsorbed molecule, far too high. The methods' agreement is therefore also counted without it. A value “on a cluster” is a hybrid's on the slab, corrected to the named method on a cluster that is cut from it, and so isn't independent of that hybrid's."}, {"for": ["amorphous Si₃N₄ with 4.3 F and 4.3 NH per nm²; site 1; (*N)SiF₃; bond to *N (a back bond)"], "about": "Plane-wave PAW DFT on slabs in the DFT code, with no zero-point terms. A learned potential proposed the structures, r²SCAN+rVV10 converged them, and any other method is a single point on those. For five abstractions of H from silanes and germane by H or Br atoms in the gas, whose measured activation energies are 0.03 to 0.22 eV, r²SCAN+rVV10 and HSE06-D3(BJ) gave no barrier, and CCSD(T) on r²SCAN+rVV10's paths was 67% too low, so all missed our mark. The highest step of one atom's removal didn't predict the measured activation energies of eight whole etches of Si and SiO₂, and missed our mark. Three of those, all by halogens or their atoms, had a stage for which no path to a stable product was found, and the other five were off by 0.8 eV on average (about 80%). RPBE has no dispersion term, so can put a state that dispersion binds, as it does a large adsorbed molecule, far too high. The methods' agreement is therefore also counted without it."}], "members": [{"member": "amorphous SiO₂ with 4.1 F per nm²; site 1; (*O)SiF₃; bond to *O (a back bond)", "note": "Its own record lists a doubt.", "r²SCAN+rVV10": 1.11, "CCSD(T) on a cluster": 1.75, "HSE06-D3(BJ)": 1.35, "rev-vdW-DF2": 1.04, "RPBE": 1.39, "ωB97M-V on a cluster": 1.44}, {"member": "amorphous Si₃N₄ with 4.3 F and 4.3 NH per nm²; site 1; (*N)SiF₃; bond to *N (a back bond)", "note": "Its own record lists a doubt.", "r²SCAN+rVV10": -0.12, "HSE06-D3(BJ)": 0.13, "rev-vdW-DF2": -0.15, "RPBE": 0.0}, {"member": "α-cristobalite SiO₂(101) with 4.9 F per nm²; site 1; (*O)SiF₃; bond to *O (a back bond)", "note": "Its own record lists a doubt.", "r²SCAN+rVV10": 1.12, "CCSD(T) on a cluster": 1.89, "HSE06-D3(BJ)": 1.49, "rev-vdW-DF2": 0.93, "RPBE": 1.13, "ωB97M-V on a cluster": 1.59}, {"member": "β-Si₃N₄(0001) with 6.0 F and 6.0 NH per nm²; site 1; (*N)SiF₃; bond to *N (a back bond)", "note": "Its own record lists a doubt. Its path was found by leading the etchant in along one line, and a free one may react elsewhere first.", "r²SCAN+rVV10": 0.01, "CCSD(T) on a cluster": 0.63, "HSE06-D3(BJ)": 0.29, "rev-vdW-DF2": -0.11, "RPBE": 0.11, "ωB97M-V on a cluster": 0.43}], "agreement": {"margin": 0.03, "all methods but CCSD(T) on a cluster and RPBE and ωB97M-V on a cluster": {"on_each_member's_sign": {"agree": 2, "disagree": 2}, "on_each_pair's_order": {"agree": 5, "disagree": 1}}, "all methods": {"on_each_member's_sign": {"agree": 2, "disagree": 2}, "on_each_pair's_order": {"agree": 5, "disagree": 1}}, "HSE06-D3(BJ) against r²SCAN+rVV10": {"on_each_member's_sign": {"agree": 2, "disagree": 1, "too_close_to_tell": 1}, "on_each_pair's_order": {"agree": 5, "disagree": 0, "too_close_to_tell": 1}, "mean_difference": 0.285, "mean_absolute_difference_as_percent_of_the_mean_size": 48.3, "mean_absolute_difference_in_changes_between_members_as_percent_of_their_mean_size": 8.7}, "rev-vdW-DF2 against r²SCAN+rVV10": {"on_each_member's_sign": {"agree": 3, "disagree": 0, "too_close_to_tell": 1}, "on_each_pair's_order": {"agree": 5, "disagree": 0, "too_close_to_tell": 1}, "mean_difference": -0.103, "mean_absolute_difference_as_percent_of_the_mean_size": 17.4, "mean_absolute_difference_in_changes_between_members_as_percent_of_their_mean_size": 11.0}, "RPBE against r²SCAN+rVV10": {"on_each_member's_sign": {"agree": 2, "disagree": 0, "too_close_to_tell": 2}, "on_each_pair's_order": {"agree": 5, "disagree": 0, "too_close_to_tell": 1}, "mean_difference": 0.127, "mean_absolute_difference_as_percent_of_the_mean_size": 21.6, "mean_absolute_difference_in_changes_between_members_as_percent_of_their_mean_size": 17.2}, "CCSD(T) on a cluster against r²SCAN+rVV10": {"on_each_member's_sign": {"agree": 2, "disagree": 0, "too_close_to_tell": 1}, "on_each_pair's_order": {"agree": 2, "disagree": 0, "too_close_to_tell": 1}, "mean_difference": 0.677, "mean_absolute_difference_as_percent_of_the_mean_size": 90.6, "mean_absolute_difference_in_changes_between_members_as_percent_of_their_mean_size": 13.5}, "ωB97M-V on a cluster against r²SCAN+rVV10": {"on_each_member's_sign": {"agree": 2, "disagree": 0, "too_close_to_tell": 1}, "on_each_pair's_order": {"agree": 2, "disagree": 0, "too_close_to_tell": 1}, "mean_difference": 0.407, "mean_absolute_difference_as_percent_of_the_mean_size": 54.5, "mean_absolute_difference_in_changes_between_members_as_percent_of_their_mean_size": 12.6}}}, {"quantity": "the adsorption energy, in eV", "methods_and_checks": [{"for": ["amorphous SiO₂ with 4.1 F per nm²; site 1; (*O)SiF₃; bond to *O (a back bond)", "α-cristobalite SiO₂(101) with 4.9 F per nm²; site 1; (*O)SiF₃; bond to *O (a back bond)", "β-Si₃N₄(0001) with 6.0 F and 6.0 NH per nm²; site 1; (*N)SiF₃; bond to *N (a back bond)"], "about": "Plane-wave PAW DFT on slabs in the DFT code, with no zero-point terms. A learned potential proposed the structures, r²SCAN+rVV10 converged them, and any other method is a single point on those. For five abstractions of H from silanes and germane by H or Br atoms in the gas, whose measured activation energies are 0.03 to 0.22 eV, r²SCAN+rVV10 and HSE06-D3(BJ) gave no barrier, and CCSD(T) on r²SCAN+rVV10's paths was 67% too low, so all missed our mark. The highest step of one atom's removal didn't predict the measured activation energies of eight whole etches of Si and SiO₂, and missed our mark. Three of those, all by halogens or their atoms, had a stage for which no path to a stable product was found, and the other five were off by 0.8 eV on average (about 80%). RPBE has no dispersion term, so can put a state that dispersion binds, as it does a large adsorbed molecule, far too high. The methods' agreement is therefore also counted without it. A value “on a cluster” is a hybrid's on the slab, corrected to the named method on a cluster that is cut from it, and so isn't independent of that hybrid's."}, {"for": ["amorphous Si₃N₄ with 4.3 F and 4.3 NH per nm²; site 1; (*N)SiF₃; bond to *N (a back bond)"], "about": "Plane-wave PAW DFT on slabs in the DFT code, with no zero-point terms. A learned potential proposed the structures, r²SCAN+rVV10 converged them, and any other method is a single point on those. For five abstractions of H from silanes and germane by H or Br atoms in the gas, whose measured activation energies are 0.03 to 0.22 eV, r²SCAN+rVV10 and HSE06-D3(BJ) gave no barrier, and CCSD(T) on r²SCAN+rVV10's paths was 67% too low, so all missed our mark. The highest step of one atom's removal didn't predict the measured activation energies of eight whole etches of Si and SiO₂, and missed our mark. Three of those, all by halogens or their atoms, had a stage for which no path to a stable product was found, and the other five were off by 0.8 eV on average (about 80%). RPBE has no dispersion term, so can put a state that dispersion binds, as it does a large adsorbed molecule, far too high. The methods' agreement is therefore also counted without it."}], "members": [{"member": "amorphous SiO₂ with 4.1 F per nm²; site 1; (*O)SiF₃; bond to *O (a back bond)", "note": "Its own record lists a doubt.", "r²SCAN+rVV10": -0.29, "CCSD(T) on a cluster": -0.18, "HSE06-D3(BJ)": -0.19, "rev-vdW-DF2": -0.28, "RPBE": 0.18, "ωB97M-V on a cluster": -0.2}, {"member": "amorphous Si₃N₄ with 4.3 F and 4.3 NH per nm²; site 1; (*N)SiF₃; bond to *N (a back bond)", "note": "Its own record lists a doubt.", "r²SCAN+rVV10": -1.23, "HSE06-D3(BJ)": -1.08, "rev-vdW-DF2": -1.26, "RPBE": -0.7}, {"member": "α-cristobalite SiO₂(101) with 4.9 F per nm²; site 1; (*O)SiF₃; bond to *O (a back bond)", "note": "Its own record lists a doubt.", "r²SCAN+rVV10": -0.35, "CCSD(T) on a cluster": -0.16, "HSE06-D3(BJ)": -0.17, "rev-vdW-DF2": -0.33, "RPBE": 0.25, "ωB97M-V on a cluster": -0.18}, {"member": "β-Si₃N₄(0001) with 6.0 F and 6.0 NH per nm²; site 1; (*N)SiF₃; bond to *N (a back bond)", "note": "Its own record lists a doubt.", "r²SCAN+rVV10": -0.61, "HSE06-D3(BJ)": -0.46, "rev-vdW-DF2": -0.68, "RPBE": -0.24}], "agreement": {"margin": 0.03, "all methods but CCSD(T) on a cluster and RPBE and ωB97M-V on a cluster": {"on_each_member's_sign": {"agree": 4, "disagree": 0}, "on_each_pair's_order": {"agree": 5, "disagree": 0, "too_close_to_tell": 1}}, "all methods": {"on_each_member's_sign": {"agree": 2, "disagree": 2}, "on_each_pair's_order": {"agree": 5, "disagree": 1}}, "HSE06-D3(BJ) against r²SCAN+rVV10": {"on_each_member's_sign": {"agree": 4, "disagree": 0}, "on_each_pair's_order": {"agree": 5, "disagree": 0, "too_close_to_tell": 1}, "mean_difference": 0.145, "mean_absolute_difference_as_percent_of_the_mean_size": 23.4, "mean_absolute_difference_in_changes_between_members_as_percent_of_their_mean_size": 7.8}, "rev-vdW-DF2 against r²SCAN+rVV10": {"on_each_member's_sign": {"agree": 4, "disagree": 0}, "on_each_pair's_order": {"agree": 6, "disagree": 0}, "mean_difference": -0.0175, "mean_absolute_difference_as_percent_of_the_mean_size": 5.2, "mean_absolute_difference_in_changes_between_members_as_percent_of_their_mean_size": 10.1}, "RPBE against r²SCAN+rVV10": {"on_each_member's_sign": {"agree": 2, "disagree": 2}, "on_each_pair's_order": {"agree": 5, "disagree": 1}, "mean_difference": 0.492, "mean_absolute_difference_as_percent_of_the_mean_size": 79.4, "mean_absolute_difference_in_changes_between_members_as_percent_of_their_mean_size": 24.4}, "CCSD(T) on a cluster against r²SCAN+rVV10": {"on_each_member's_sign": {"agree": 2, "disagree": 0}, "on_each_pair's_order": {"agree": 0, "disagree": 0, "too_close_to_tell": 1}, "mean_difference": 0.15, "mean_absolute_difference_as_percent_of_the_mean_size": 46.9, "mean_absolute_difference_in_changes_between_members_as_percent_of_their_mean_size": 133.3}, "ωB97M-V on a cluster against r²SCAN+rVV10": {"on_each_member's_sign": {"agree": 2, "disagree": 0}, "on_each_pair's_order": {"agree": 0, "disagree": 0, "too_close_to_tell": 1}, "mean_difference": 0.13, "mean_absolute_difference_as_percent_of_the_mean_size": 40.6, "mean_absolute_difference_in_changes_between_members_as_percent_of_their_mean_size": 133.3}}}, {"quantity": "the reaction energy, in eV", "methods_and_checks": [{"for": ["amorphous SiO₂ with 4.1 F per nm²; site 1; (*O)SiF₃; bond to *O (a back bond)", "α-cristobalite SiO₂(101) with 4.9 F per nm²; site 1; (*O)SiF₃; bond to *O (a back bond)", "β-Si₃N₄(0001) with 6.0 F and 6.0 NH per nm²; site 1; (*N)SiF₃; bond to *N (a back bond)"], "about": "Plane-wave PAW DFT on slabs in the DFT code, with no zero-point terms. A learned potential proposed the structures, r²SCAN+rVV10 converged them, and any other method is a single point on those. For five abstractions of H from silanes and germane by H or Br atoms in the gas, whose measured activation energies are 0.03 to 0.22 eV, r²SCAN+rVV10 and HSE06-D3(BJ) gave no barrier, and CCSD(T) on r²SCAN+rVV10's paths was 67% too low, so all missed our mark. The highest step of one atom's removal didn't predict the measured activation energies of eight whole etches of Si and SiO₂, and missed our mark. Three of those, all by halogens or their atoms, had a stage for which no path to a stable product was found, and the other five were off by 0.8 eV on average (about 80%). RPBE has no dispersion term, so can put a state that dispersion binds, as it does a large adsorbed molecule, far too high. The methods' agreement is therefore also counted without it. A value “on a cluster” is a hybrid's on the slab, corrected to the named method on a cluster that is cut from it, and so isn't independent of that hybrid's."}, {"for": ["amorphous Si₃N₄ with 4.3 F and 4.3 NH per nm²; site 1; (*N)SiF₃; bond to *N (a back bond)"], "about": "Plane-wave PAW DFT on slabs in the DFT code, with no zero-point terms. A learned potential proposed the structures, r²SCAN+rVV10 converged them, and any other method is a single point on those. For five abstractions of H from silanes and germane by H or Br atoms in the gas, whose measured activation energies are 0.03 to 0.22 eV, r²SCAN+rVV10 and HSE06-D3(BJ) gave no barrier, and CCSD(T) on r²SCAN+rVV10's paths was 67% too low, so all missed our mark. The highest step of one atom's removal didn't predict the measured activation energies of eight whole etches of Si and SiO₂, and missed our mark. Three of those, all by halogens or their atoms, had a stage for which no path to a stable product was found, and the other five were off by 0.8 eV on average (about 80%). RPBE has no dispersion term, so can put a state that dispersion binds, as it does a large adsorbed molecule, far too high. The methods' agreement is therefore also counted without it."}], "members": [{"member": "amorphous SiO₂ with 4.1 F per nm²; site 1; (*O)SiF₃; bond to *O (a back bond)", "note": "Its own record lists a doubt.", "r²SCAN+rVV10": 1.46, "CCSD(T) on a cluster": 1.82, "HSE06-D3(BJ)": 1.53, "rev-vdW-DF2": 1.36, "RPBE": 0.63, "ωB97M-V on a cluster": 1.62}, {"member": "amorphous Si₃N₄ with 4.3 F and 4.3 NH per nm²; site 1; (*N)SiF₃; bond to *N (a back bond)", "note": "Its own record lists a doubt.", "r²SCAN+rVV10": 0.33, "HSE06-D3(BJ)": 0.59, "rev-vdW-DF2": 0.23, "RPBE": -0.21}, {"member": "α-cristobalite SiO₂(101) with 4.9 F per nm²; site 1; (*O)SiF₃; bond to *O (a back bond)", "note": "Its own record lists a doubt.", "r²SCAN+rVV10": 1.24, "CCSD(T) on a cluster": 1.64, "HSE06-D3(BJ)": 1.35, "rev-vdW-DF2": 1.09, "RPBE": 0.56, "ωB97M-V on a cluster": 1.44}, {"member": "β-Si₃N₄(0001) with 6.0 F and 6.0 NH per nm²; site 1; (*N)SiF₃; bond to *N (a back bond)", "note": "Its own record lists a doubt.", "r²SCAN+rVV10": 0.01, "CCSD(T) on a cluster": 0.42, "HSE06-D3(BJ)": 0.2, "rev-vdW-DF2": -0.19, "RPBE": -0.81, "ωB97M-V on a cluster": 0.3}], "agreement": {"margin": 0.03, "all methods but CCSD(T) on a cluster and RPBE and ωB97M-V on a cluster": {"on_each_member's_sign": {"agree": 3, "disagree": 1}, "on_each_pair's_order": {"agree": 6, "disagree": 0}}, "all methods": {"on_each_member's_sign": {"agree": 2, "disagree": 2}, "on_each_pair's_order": {"agree": 6, "disagree": 0}}, "HSE06-D3(BJ) against r²SCAN+rVV10": {"on_each_member's_sign": {"agree": 3, "disagree": 0, "too_close_to_tell": 1}, "on_each_pair's_order": {"agree": 6, "disagree": 0}, "mean_difference": 0.158, "mean_absolute_difference_as_percent_of_the_mean_size": 20.7, "mean_absolute_difference_in_changes_between_members_as_percent_of_their_mean_size": 12.4}, "rev-vdW-DF2 against r²SCAN+rVV10": {"on_each_member's_sign": {"agree": 3, "disagree": 0, "too_close_to_tell": 1}, "on_each_pair's_order": {"agree": 6, "disagree": 0}, "mean_difference": -0.137, "mean_absolute_difference_as_percent_of_the_mean_size": 18.1, "mean_absolute_difference_in_changes_between_members_as_percent_of_their_mean_size": 6.7}, "RPBE against r²SCAN+rVV10": {"on_each_member's_sign": {"agree": 2, "disagree": 1, "too_close_to_tell": 1}, "on_each_pair's_order": {"agree": 6, "disagree": 0}, "mean_difference": -0.718, "mean_absolute_difference_as_percent_of_the_mean_size": 94.4, "mean_absolute_difference_in_changes_between_members_as_percent_of_their_mean_size": 19.2}, "CCSD(T) on a cluster against r²SCAN+rVV10": {"on_each_member's_sign": {"agree": 2, "disagree": 0, "too_close_to_tell": 1}, "on_each_pair's_order": {"agree": 3, "disagree": 0}, "mean_difference": 0.39, "mean_absolute_difference_as_percent_of_the_mean_size": 43.2, "mean_absolute_difference_in_changes_between_members_as_percent_of_their_mean_size": 3.4}, "ωB97M-V on a cluster against r²SCAN+rVV10": {"on_each_member's_sign": {"agree": 2, "disagree": 0, "too_close_to_tell": 1}, "on_each_pair's_order": {"agree": 3, "disagree": 0}, "mean_difference": 0.217, "mean_absolute_difference_as_percent_of_the_mean_size": 24.0, "mean_absolute_difference_in_changes_between_members_as_percent_of_their_mean_size": 9.0}}}]}